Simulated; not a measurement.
{"formula": "GaAl3N4", "space_group": "Pmn2_1", "property": "electric field gradients and quadrupole couplings", "method": {"name": "r²SCAN", "program": "dft", "known_error": "In our tests on 74 crystals, 83 quadrupole couplings of various elements lay typically 10% from the measured ones, and within 25% four times in five, though small ones can be far off."}, "notes": ["The gradients are for atoms at rest. Vzz is the tensor's principal value of largest size. A coupling is the size of eQVzz/h, for the isotope's tabulated quadrupole moment Q (Stone, IAEA, INDC(NDS)-0833, 2021). A site's number counts its element's sites in the structure's order.", "The remaining notes are on the crystal's structure and ground state.", "The gap in r²SCAN is typically 20 to 30% too narrow, by our tests."], "structure": {"cell": {"a": 6.248, "b": 5.41, "c": 5.039}, "sites": [["Ga", "2a", 0, 0.1661, 0], ["Al", "2a", 0, 0.8314, 0.4996], ["Al", "4b", 0.2499, 0.3339, 0.4995], ["N", "2a", 0, 0.1651, 0.3899], ["N", "2a", 0, 0.8248, 0.876], ["N", "4b", 0.2444, 0.6631, 0.3758]], "relaxed_in": "r²SCAN", "starting_structure": "a calculated one from the Alexandria database"}, "values": {"sites": {"Ga": {"Vzz_1e21_V_per_m2": 1.07, "asymmetry": 0.06, "isotope": "69Ga", "quadrupole_coupling_size_MHz": 4.43, "highest_NQR_line_MHz": 2.22}, "Al1": {"Vzz_1e21_V_per_m2": 0.42, "asymmetry": 0.7, "Vzz_axis": "towards a neighbouring N", "isotope": "27Al", "quadrupole_coupling_size_MHz": 1.49, "highest_NQR_line_MHz": 0.415}, "Al2": {"Vzz_1e21_V_per_m2": 0.37, "asymmetry": 0.37, "Vzz_axis": "towards a neighbouring N", "isotope": "27Al", "quadrupole_coupling_size_MHz": 1.33, "highest_NQR_line_MHz": 0.387}, "N1": {"Vzz_1e21_V_per_m2": 1.91, "asymmetry": 0.08, "isotope": "14N", "quadrupole_coupling_size_MHz": 0.944, "highest_NQR_line_MHz": 0.725}, "N2": {"Vzz_1e21_V_per_m2": 2.0, "asymmetry": 0.06, "isotope": "14N", "quadrupole_coupling_size_MHz": 0.991, "highest_NQR_line_MHz": 0.757}, "N3": {"Vzz_1e21_V_per_m2": 2.07, "asymmetry": 0.06, "isotope": "14N", "quadrupole_coupling_size_MHz": 1.02, "highest_NQR_line_MHz": 0.783}}}, "ground_state": {"method": "r²SCAN", "program": "dft", "energy_above_hull_meV_per_atom": 2, "magnetic_order": "none"}, "notes_on_the_results": {"notes": ["By Löwdin's projections, Al1's p orbital along the axis of Vzz holds 0.44 electrons, and the two across it 0.45 each on average; Al2's p orbital along the axis of Vzz holds 0.44 electrons, and the two across it 0.44 each on average. These counts move charge from anions to cations, so they compare only between sites with like neighbours, and to about 0.03 electron. In our tests an imbalance of under 0.2 electron followed the gradient poorly."]}, "run_times": {"this_property": ["r²SCAN single point with electric field gradients (16 atoms, 240 k-points): 11 s on 4 vCPUs (AMD EPYC).", "r²SCAN single point (16 atoms, 240 k-points): 19 s on 4 vCPUs (AMD EPYC).", "Together these used 2.0 vCPU-minutes."]}}